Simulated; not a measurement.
{"series": "Zr through openings in monolayer 1H-MoSe₂", "what_changes": "the opening", "about": "These values are gathered from the members' own records, and the series may have further members that aren't given here. A pair of members is compared in the methods that have both. The methods disagree on it if two put it in opposite orders, each by more than any stated margin, and it's otherwise too close to tell if one is within that margin. Signs are counted likewise. A percentage is null where the mean size is within the margin. Agreement between methods doesn't show that they're right.", "quantities": [{"quantity": "the barrier for one neutral atom to pass through, from where it lands on the upper face (0 where it falls into the opening; a low one can hide a deep trap, as it leaves out the energy to get away), in eV", "methods_and_checks": ["Plane-wave PAW DFT in our DFT code, on a neutral, free-standing sheet. r²SCAN+rVV10 (in TaS₂ and NbS₂, rev-vdW-DF2) relaxed the minima and paths, which the learned potential PET-MAD-S 1.6 proposed, and the other functionals are single points at its structures. The barriers are unchecked, as we found no measured one for a metal's passage through a known opening. Against related measurements, mostly on supported sheets or bulk crystals, r²SCAN+rVV10 missed two of our marks. Taking a top under the free atom's energy plus 0.3 eV as passable, it gave 4 of 5 reported outcomes (3 of them inferred with DFT's help), but not the only one that was blocked, Au at bilayer silica. For K on graphene it gave a binding 46% (0.46 eV) stronger, and a height just over 7% lower, than those on graphite, against marks of 25% and 7%. It met our marks on 6 bond lengths in graphene's holes (1.2% off on average; 4 are EXAFS fits of N-doped carbon powders) and on adatoms' sites and magnetism (5 of 6 right, but not Co's site). The search can miss a lower path or minimum. A second one, with other random starts and twice the effort, moved 5 of 58 random cases' barriers by over 0.1 eV: one down by 0.4 eV (53%), and four up by 8 to 14%. Another learned potential led DFT to a barrier over 0.1 eV lower in 2 of 27 (by 4 to 5%), and to such a deeper minimum in 1 of 28 (by 7% of its binding). Cells about twice as large moved 10 barriers by 0.05 eV on average (1.5% of their mean, but 45% of the smallest), and their binding energies by up to 7%, though the cases that depend most on the k-mesh weren't among them. In 4 cases VASP, on the same structures, differed by up to 0.02 eV in the barrier (at most 8%) and up to 0.13 eV in the binding energy (29% of that one)."], "members": [{"member": "O in place of one Se of the upper face", "note": "A trap lies on the path, out of which the atom has to climb about 2.3 eV in r²SCAN+rVV10, more than the barrier from above. On the way from below the atom meets a trap, out of which it has to climb about 1.8 eV in r²SCAN+rVV10, more than the barrier from that side. The highest hop stays outside the sheet, on one face, so the crossing itself is easier than the barrier. The top is a crossing of two electronic states, and not a smooth saddle. Other functionals would put that crossing elsewhere, so their single points there are probably too low.", "r²SCAN+rVV10": 1.43, "HSE06+rVV10": 1.67, "rev-vdW-DF2": 1.41, "RPBE": 1.13}, {"member": "no defect", "note": "A trap lies on the path, out of which the atom has to climb about 2.1 eV in r²SCAN+rVV10, more than the barrier from above. A negative barrier means that those single points put the top's structure under the landing's, so that they show no barrier at that structure. In r²SCAN+rVV10 the cell's moment is 4 μB at the upper landing and 0 at the top, so the barrier assumes that the spin changes freely on the way.", "r²SCAN+rVV10": 0.41, "HSE06+rVV10": -0.02, "rev-vdW-DF2": 0.23, "RPBE": 0.48}, {"member": "one Mo vacancy", "note": "A trap lies on the path, out of which the atom has to climb about 6.5 eV in r²SCAN+rVV10, more than the barrier from above. A negative barrier means that those single points put the top's structure under the landing's, so that they show no barrier at that structure. In r²SCAN+rVV10 the opening holds the atom 10.4 eV more tightly than the perfect sheet does, so getting away costs more than passing.", "r²SCAN+rVV10": 0.07, "HSE06+rVV10": -0.07, "rev-vdW-DF2": 0.14, "RPBE": 0.12}, {"member": "one Se vacancy in the upper face", "note": "On the way from below the atom meets a trap, out of which it has to climb about 1.7 eV in r²SCAN+rVV10, more than the barrier from that side. The highest hop stays outside the sheet, on one face, so the crossing itself is easier than the barrier. In r²SCAN+rVV10 the cell's moment is 0 μB at the upper landing and 4 at the top, so the barrier assumes that the spin changes freely on the way.", "r²SCAN+rVV10": 4.31, "HSE06+rVV10": 4.3, "rev-vdW-DF2": 4.62, "RPBE": 4.34}, {"member": "two Se vacancies, one in each face and as close as they can be", "note": "In r²SCAN+rVV10 the opening holds the atom 3.7 eV more tightly than the perfect sheet does, so getting away costs more than passing.", "r²SCAN+rVV10": 2.34, "HSE06+rVV10": 2.05, "rev-vdW-DF2": 2.3, "RPBE": 2.45}, {"member": "a vacancy of one Mo and three of its Se neighbours (cut from the upper face)", "note": "In r²SCAN+rVV10 the opening holds the atom 5.6 eV more tightly than the perfect sheet does, so getting away costs more than passing.", "HSE06+rVV10": 1.12, "rev-vdW-DF2": 1.28, "RPBE": 1.38}, {"member": "two neighbouring empty Se columns", "note": "In r²SCAN+rVV10 the opening holds the atom 4.4 eV more tightly than the perfect sheet does, so getting away costs more than passing.", "r²SCAN+rVV10": 0.75, "HSE06+rVV10": 0.5, "rev-vdW-DF2": 0.68, "RPBE": 0.82}]}, {"quantity": "the atom's binding energy in the deepest minimum that was found at the opening with the sheet's atoms in their places, from the free atom (positive where it binds), in eV", "methods_and_checks": ["Plane-wave PAW DFT in our DFT code, on a neutral, free-standing sheet. r²SCAN+rVV10 (in TaS₂ and NbS₂, rev-vdW-DF2) relaxed the minima and paths, which the learned potential PET-MAD-S 1.6 proposed, and the other functionals are single points at its structures. The barriers are unchecked, as we found no measured one for a metal's passage through a known opening. Against related measurements, mostly on supported sheets or bulk crystals, r²SCAN+rVV10 missed two of our marks. Taking a top under the free atom's energy plus 0.3 eV as passable, it gave 4 of 5 reported outcomes (3 of them inferred with DFT's help), but not the only one that was blocked, Au at bilayer silica. For K on graphene it gave a binding 46% (0.46 eV) stronger, and a height just over 7% lower, than those on graphite, against marks of 25% and 7%. It met our marks on 6 bond lengths in graphene's holes (1.2% off on average; 4 are EXAFS fits of N-doped carbon powders) and on adatoms' sites and magnetism (5 of 6 right, but not Co's site). The search can miss a lower path or minimum. A second one, with other random starts and twice the effort, moved 5 of 58 random cases' barriers by over 0.1 eV: one down by 0.4 eV (53%), and four up by 8 to 14%. Another learned potential led DFT to a barrier over 0.1 eV lower in 2 of 27 (by 4 to 5%), and to such a deeper minimum in 1 of 28 (by 7% of its binding). Cells about twice as large moved 10 barriers by 0.05 eV on average (1.5% of their mean, but 45% of the smallest), and their binding energies by up to 7%, though the cases that depend most on the k-mesh weren't among them. In 4 cases VASP, on the same structures, differed by up to 0.02 eV in the barrier (at most 8%) and up to 0.13 eV in the binding energy (29% of that one)."], "members": [{"member": "O in place of one Se of the upper face", "note": "In r²SCAN+rVV10 a minimum with an atom of the sheet out of its place lies 0.29 eV deeper. The top is a crossing of two electronic states, and not a smooth saddle. Other functionals would put that crossing elsewhere, so their single points there are probably too low.", "r²SCAN+rVV10": 4.18, "HSE06+rVV10": 4.67, "rev-vdW-DF2": 4.45, "RPBE": 3.43}, {"member": "no defect", "note": "In r²SCAN+rVV10 a minimum with an atom of the sheet out of its place lies 1.0 eV deeper. In its deepest minimum the guest has taken the site of one Mo, which it has pushed 1.9 Å away. That minimum still counts, as that atom keeps at least half of its bonds.", "r²SCAN+rVV10": 3.12, "HSE06+rVV10": 4.09, "rev-vdW-DF2": 3.37, "RPBE": 2.28}, {"member": "one Mo vacancy", "r²SCAN+rVV10": 12.83, "HSE06+rVV10": 13.71, "rev-vdW-DF2": 12.69, "RPBE": 11.71}, {"member": "one Se vacancy in the upper face", "r²SCAN+rVV10": 6.69, "HSE06+rVV10": 7.22, "rev-vdW-DF2": 6.9, "RPBE": 5.96}, {"member": "two Se vacancies, one in each face and as close as they can be", "r²SCAN+rVV10": 6.08, "HSE06+rVV10": 6.66, "rev-vdW-DF2": 6.31, "RPBE": 5.38}, {"member": "a vacancy of one Mo and three of its Se neighbours (cut from the upper face)", "r²SCAN+rVV10": 7.99, "HSE06+rVV10": 8.44, "rev-vdW-DF2": 8.24, "RPBE": 7.42}, {"member": "two neighbouring empty Se columns", "note": "In its deepest minimum the guest has taken the site of one Mo, which it has pushed 1.9 Å away. That minimum still counts, as that atom keeps at least half of its bonds.", "r²SCAN+rVV10": 6.75, "HSE06+rVV10": 7.37, "rev-vdW-DF2": 6.99, "RPBE": 5.99}]}]}